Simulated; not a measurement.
{"formula": "LaAs2", "space_group": "P2_1/c", "property": "point defect", "of": {"defect": "Si on As's site", "site": ["As", "4e", 0.284, 0.6228, 0.4506]}, "method": {"name": "DD-RSH-CAM supercell at one k-point, with the atoms held where r²SCAN+rVV10 left them after a search in PBEsol, and corrected for its size", "program": "VASP 6.6.1, with our DFT code for the band gap and the permittivities, our DFT code for the step to the valence-band top, and pydefect 0.10.1 for the correction", "known_error": "Four deep acceptors' levels were 0.4 to 1.2 eV deeper than measured. Any check of this hybrid's levels against measurement, here or in the notes, used r²SCAN's step from the supercell's highest filled level to the valence-band top. None was repeated with the hybrid's own step, which is used here. That step is calculated in our DFT code, and is taken to be the same in VASP."}, "notes": ["Charges from +1 to −1 were calculated, in a supercell of 48 atoms whose images lie 11.0 Å apart. There, at one mean-value k-point, away from Γ, VASP relaxed eleven defect structures with PBEsol, and then, with r²SCAN+rVV10, the best at each charge that the defect held. A relaxation stops, often at its first step in the second functional, once it is predicted to gain under 4 meV more in the first or 8 meV in the second, and that gain is counted. One that runs out of steps may have up to 50 meV left. The size correction (after Kumagai and Oba) uses a static permittivity of 19 to 27 by axis. Of two sites it is on the one that is lowest at a charge of −1, by 0.51 eV in PBEsol. Its other charges were started only there, and on another site its levels may differ.", "Only the nearest neighbours are listed, so longer bonds may be left out."], "caution": "Some of these results are doubtful; see the notes after them.", "structure": {"cell": {"a": 4.24, "b": 6.935, "c": 10.683, "beta": 106.6}, "sites": [["La", "4e", 0.0877, 0.1847, 0.361], ["As", "4e", 0.284, 0.6228, 0.4506], ["As", "4e", 0.4649, 0.15, 0.6704]], "relaxed_in": "r²SCAN+rVV10", "starting_structure": "a calculated one from the Materials Project"}, "values": {"host_band_gap_eV": 0.25, "stable_charges": [0, -1], "transition_levels": [{"charges": "0/-1", "above_valence_band_eV": 0.11, "below_conduction_band_eV": 0.14}]}, "ground_state": {"method": "r²SCAN+rVV10", "program": "our DFT code", "energy_above_hull_meV_per_atom": 0, "magnetic_order": "none"}, "notes_on_the_results": {"notes": ["VASP then ran DD-RSH-CAM on three of the defect's structures and on the perfect cell, with the atoms held. Those are the states that were stable in r²SCAN or might become so, and the hybrid hasn't tested any other charge. The valence-band top is the perfect cell's highest level, moved by DD-RSH-CAM's own step from its k-point to the true top, and the gap of 0.3 eV is DD-RSH-CAM's by our DFT code. The step from the perfect cell's highest filled level to the valence-band top is 0.55 eV, by two DD-RSH-CAM runs in our DFT code on r²SCAN+rVV10's structures: the perfect supercell at its one k-point, and the crystal's own cell on a k-mesh. Having only one k-point shifts that level, usually downwards through the exact exchange, and counting the step from it cancels that error. DD-RSH-CAM's share of exact exchange falls from 100% at short range to 6% at long range, which is the inverse of the crystal's electronic permittivity, and is half way between at 0.4 Å.", "As the Fermi level rises through the gap, the defect's charge goes from 0 to −1. (0/−1) lies 0.11 eV above the valence-band top and 0.14 eV below the conduction-band bottom. No positive state was found to be stable in the gap (though the crossing (+1/0) lies only 0.09 eV inside the valence band).", "Counting from the valence-band top, the study from r²SCAN+rVV10's energies, in HSE06's gap of 0.4 eV, has (0/−1) at 0.18 eV. That puts (0/−1) 0.22 eV below HSE06's conduction-band bottom.", "At a charge of −1, it has 2 As at 2.44 Å, where As had 2 As at 2.46 to 2.50 Å. At a charge of 0, with one unpaired electron, it has 2 As at 2.38 to 2.42 Å, where As had 2 As at 2.46 to 2.50 Å.", "Much of the conduction-band bottom lies on La, whose 4f levels r²SCAN+rVV10 misplaces, so the defect's levels are less sure than usual.", "The remaining notes are on the crystal's structure and ground state.", "In r²SCAN+rVV10, a gap as narrow as this crystal's is often half the real one, or less."]}, "run_times": {"this_property": ["Our DFT code, r²SCAN DFPT permittivity and Born charges with their ground state (12 atoms, 72 k-points, further k-points of its own for the field's response): 2.2 min on 16 vCPUs (AMD EPYC).", "Our DFT code, RPA@r²SCAN dielectric matrix at one q-point with its ground state (12 atoms, 2 k-points, 1,256 empty bands, 150 eV screening cutoff): 40 s on 16 vCPUs (Intel Xeon).", "Our DFT code, DD-RSH-CAM single point (12 atoms, 48 k-points): 4.4 min on 16 vCPUs (Intel Xeon).", "Our DFT code, DD-RSH-CAM's screened stand-in single point with band energies (12 atoms, 48 k-points, bands at 7 k-points): 6.2 min on 16 vCPUs (Intel Xeon).", "Our DFT code, r²SCAN single point, 2 runs (12 atoms): 11 s (36 k-points) and 24 s (126 k-points) on 4 vCPUs (AMD EPYC).", "Our DFT code, r²SCAN single point with band energies, 2 runs (12 atoms, 72 k-points): 12 s (bands at 47 k-points) and 20 s (bands at 157 k-points) on 16 vCPUs (AMD EPYC).", "Our DFT code, r²SCAN single point with band energies (12 atoms, 72 k-points, bands at 10 k-points): 15 s on 4 vCPUs (AMD EPYC).", "Our DFT code, HSE06 single point with band energies (12 atoms, 48 k-points, bands at 7 k-points): 5.4 min on 16 vCPUs (Intel Xeon).", "Our DFT code, r²SCAN single point with band energies (12 atoms, 72 k-points, bands at 4 k-points): 26 s on 4 vCPUs (Intel Xeon).", "Our DFT code, r²SCAN DFPT Γ-point phonons, permittivity and Born charges with their ground state (12 atoms, 72 k-points, further k-points of its own for the field's response): 2.4 min on 16 vCPUs (Intel Xeon).", "pydefect, finite-size charge corrections, 12 runs: 2 s each on 4 vCPUs (AMD EPYC), summing to 24 s.", "Our DFT code, DD-RSH-CAM single point of the perfect supercell for the step to the valence-band top (48 atoms, 1 k-point): 33 s on 16 vCPUs (Intel Xeon).", "Our DFT code, DD-RSH-CAM single point with band edges for the step to the valence-band top (12 atoms, 72 k-points): 68 s on 16 vCPUs (Intel Xeon).", "Its runs, timed or not, include those on the perfect crystal, and the semilocal search for the defect's structures."]}}